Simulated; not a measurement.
{"formula": "CaGe3S4", "space_group": "Cmcm", "property": "spin–orbit splittings at the band edges", "method": {"name": "r²SCAN with spin–orbit coupling", "program": "dft", "known_error": "In our tests on 11 semiconductors with no atom heavier than tellurium, r²SCAN's split-off energies were typically 5% under the measured ones (in Carrier and Wei, arXiv:cond-mat/0403409), while its gaps are usually too narrow, and its spin splittings have had only one test against measurement (Sakano et al., arXiv:1205.3005)."}, "notes": ["The bands, and so the gap, were made self-consistent with spin–orbit coupling, with no atom moved.", "The crystal has an inversion, which with time reversal keeps every level twofold, so no band's spins are split.", "Coordinates of k are in the reciprocal axes of the conventional cell."], "structure": {"cell": {"a": 7.726, "b": 8.244, "c": 11.128}, "sites": [["Ca", "4c", 0, 0.2416, 0.25], ["Ge", "4c", 0, 0.7813, 0.25], ["Ge", "8e", 0.2794, 0, 0], ["S", "8f", 0, 0.2879, 0.5033], ["S", "8g", 0.2364, 0.9798, 0.25]], "relaxed_in": "r²SCAN", "starting_structure": "a calculated one from the Open Quantum Materials Database"}, "values": {"r²SCAN_gap_without_the_coupling_eV": 0.79, "r²SCAN_gap_with_the_coupling_eV": 0.78, "valence_top_at": "zone-boundary point k = (0, 1, 0)", "conduction_bottom_at": "zone-boundary point k = (0, 1, 0)", "valence_spin_splitting_meV": 0, "valence_spin_splitting_coefficient_α_eV_Å": 0, "conduction_spin_splitting_meV": 0, "conduction_spin_splitting_coefficient_α_eV_Å": 0}, "ground_state": {"method": "r²SCAN", "program": "dft", "energy_above_hull_meV_per_atom": 122, "magnetic_order": "none"}, "notes_on_the_results": {"notes": ["Without the coupling, the conduction edge at the zone-boundary point k = (0, 1, 0) has three levels within 229 meV. With it, the second pair of levels there lies 168 meV higher than the first, and the third 260 meV higher. The closest fit to one threefold level has a split-off energy of 106 meV, with the reverse of the coupling's sign in p orbitals. That doesn't count as a value, since the fit misses one of the levels by 12 meV.", "Without the coupling, the valence edge isn't a threefold level that lies clear of the other bands, so it gets no split-off energy.", "The remaining notes are on the crystal's structure and ground state.", "At its size, the gap in r²SCAN is typically 20 to 40% too narrow, by our tests, and can be under half the real one."]}, "run_times": {"this_property": ["r²SCAN+SOC single point with band energies (16 atoms, 48 k-points, with a search for the band edges over many further k-points): 29 s on 16 vCPUs (AMD EPYC)."]}}